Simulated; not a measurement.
{"formula": "MgIr2Al", "space_group": "Fm-3m", "property": "orbital make-up of the electronic states", "method": {"name": "r²SCAN, with Löwdin's projections of the states", "program": "our DFT code", "known_error": "In our tests on 61 crystals, our DFT code and VASP agreed within 0.05 eV on a centre and 1 point on a share nine times in ten, but another choice of orbitals often changes a share by 10 to 60% of itself, and typically moves a centre by 0.1 eV, or by 0.3 for an early metal's d and 0.7 for a metal's p."}, "notes": ["Our DFT code projects the states on free atoms' orbitals, made orthogonal by Löwdin's method, and our own script averages over energy, so counts and shares are approximate.", "A shell's centre is the mean energy of the middle 80% of its filled states, over all its element's atoms, and its marks are the means around their 10% and 90% points. Its count includes its share of the bonds, so a formally empty shell has one too.", "Energies are from the Fermi level, and states are counted down to −12 eV, or −17 for Al 3p. A shell may have gaps between its marks, so its centre is a mean and needn't be a level. Weight in a distant band can pull a mark far out, and the centre too.", "Densities of states are of both spins, and are converged to about 5%, except beside narrow peaks and in dips. Those at the Fermi level are averaged over about 0.1 eV, so beside a steep edge they take in its tail.", "The rest of the states lies in shells that aren't named, such as most elements' outer s, or in no orbital, as between the atoms. Most metals' empty p shells aren't projected on, so their neighbours' counts and shares take in part of that weight.", "These states are calculated without spin–orbit coupling, which would split Ir 5d."], "values": {"filled_shells": {"Ir 5d": {"electrons_per_atom": 8.3, "centre_eV": -2.54, "lower_mark_eV": -4.8, "upper_mark_eV": -0.8}, "Al 3p": {"electrons_per_atom": 2.4, "centre_eV": -3.93, "lower_mark_eV": -6.8, "upper_mark_eV": -1.0}}, "states_at_the_fermi_level_per_eV_per_atom": 0.23, "mean_states_per_eV_per_atom_in_ranges_from_the_fermi_level": {"−1.5 to 0 eV": 0.9, "−0.3 to 0 eV": 0.31, "0 to 0.3 eV": 0.21, "0 to 1.5 eV": 0.15}, "shares_at_the_fermi_level_percent": {"Ir 5d": 59, "Al 3p": 19, "the rest": 22}, "states_at_the_fermi_level_per_eV_per_atom_of_its_element": {"Ir 5d": 0.27, "Al 3p": 0.18}}, "structure": {"cell": {"a": 6.058}, "sites": [["Mg", "4a", 0, 0, 0], ["Ir", "8c", 0.25, 0.25, 0.25], ["Al", "4b", 0.5, 0.5, 0.5]], "relaxed_in": "r²SCAN", "starting_structure": "a calculated one from the Open Quantum Materials Database"}, "ground_state": {"method": "r²SCAN", "program": "our DFT code", "energy_above_hull_meV_per_atom": 6, "magnetic_order": "none"}, "notes_on_the_results": {"notes": ["Within 1.5 eV of the Fermi level the density of states, per eV and atom and averaged over about 0.1 eV, is highest (1.57) at the lower end of that range. Within 1.5 eV of the Fermi level it is lowest (0.10) at +1.20 eV.", "The remaining notes are on the crystal's structure and ground state.", "Spin–orbit coupling takes the ground state's density of states at the Fermi level from 0.23 to 0.28 per eV per atom."]}, "run_times": {"this_property": ["Our DFT code, r²SCAN single point with density of states (4 atoms, 10×10×10 k-mesh, 19×19×19 k-mesh for the density of states): 7 s on 4 vCPUs (AMD EPYC)."]}}